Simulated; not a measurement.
{"formula": "SrIr2O6", "space_group": "P-31m", "property": "electric field gradients and quadrupole couplings", "method": {"name": "r²SCAN", "program": "dft", "known_error": "These runs use the DFT code's usual PAW data, as the ground state did."}, "notes": ["The gradients are for atoms at rest. Vzz is the tensor's principal value of largest size. A coupling is the size of eQVzz/h, for the isotope's tabulated quadrupole moment Q (Stone, IAEA, INDC(NDS)-0833, 2021).", "Spin–orbit coupling is left out, which can move the gradients at and beside Ir. In our tests it moved some heavy elements' by next to nothing, and Bi's in Bi₂Se₃ by over half.", "The gradient at Ir depends on how its open d shell is filled, which spin–orbit coupling, left out here, can change. In our tests on four salts of Fe with nearly degenerate d orbitals, the splittings were mostly 1.6 to 3 times too large.", "The remaining notes are on the crystal's structure and ground state.", "The ground state's two gaps alone don't show whether spin–orbit coupling has inverted the bands.", "With spin–orbit coupling a gap in r²SCAN is usually too narrow, unless the bands are inverted, so it needn't be nearer the real one than the gap without.", "The magnetic orders were compared without spin–orbit coupling, which is strong on Ir, and can change which is lowest.", "r²SCAN can choose the wrong magnetic order, or give one to a crystal that really has none."], "caution": "The crystal's structure or ground state is in some doubt; see the notes after the results.", "values": {"sites": {"Sr": {"Vzz_1e21_V_per_m2": -4.26, "asymmetry": 0.05, "isotope": "87Sr", "quadrupole_coupling_size_MHz": 31.4, "highest_NQR_line_MHz": 5.24}, "Ir": {"Vzz_1e21_V_per_m2": 5.95, "asymmetry": 0.68, "Vzz_axis": "at 39° to its shortest bond (to O)", "isotope": "191Ir", "quadrupole_coupling_size_MHz": 117, "highest_NQR_line_MHz": 63.0}, "O": {"Vzz_1e21_V_per_m2": 6.58, "asymmetry": 0.72, "isotope": "17O", "quadrupole_coupling_size_MHz": 4.07, "highest_NQR_line_MHz": 1.13}}}, "structure": {"cell": {"a": 5.246, "c": 5.305}, "sites": [["Sr", "1a", 0, 0, 0], ["Ir", "2d", "1/3", "2/3", 0.5], ["O", "6k", 0.3708, 0, 0.3025]], "relaxed_in": "r²SCAN", "starting_structure": "a calculated one, made by putting other elements into a structure from the Materials Project or the Crystallography Open Database and relaxing it with the learned potential PET-OMat"}, "ground_state": {"method": "r²SCAN", "program": "dft", "energy_above_hull_meV_per_atom": 13, "magnetic_order": "antiferromagnetic", "kind_of_order_is_decided_in_this_method": false}, "notes_on_the_results": {"notes": ["By Löwdin's projections in the DFT code, Ir's d orbitals hold 6.79 electrons, and dxy + dx²−y² − (dxz + dyz)/2 − dz² is +0.04, with z along the axis of Vzz. These counts move charge from anions to cations, so they compare only between sites with like neighbours, and to about 0.03 electron. A positive imbalance makes Vzz more positive, but uneven p orbitals, which aren't counted, often outweigh it.", "The gradient at Ir is less sure than the known error says.", "The gradients are those of the magnetic state, whose order, uneven filling of the orbitals or slight distortion can give a site a gradient or an asymmetry that the structure's symmetry forbids. Where it makes a site's atoms differ, the largest is given. Vzz runs from +5.34 to +6.58 at O. An NQR line leaves out the hyperfine field of that order, which would split it.", "The remaining notes are on the crystal's structure and ground state.", "The magnetic order is undecided, since the states that were compared may fill their orbitals differently.", "In its magnetic order, a distortion strains the crystal by up to 1.7% and shifts atoms by up to 0.04 Å, which is averaged out in the structure that is given.", "Without a U, the gap in r²SCAN of a compound with moments on an open d shell can be several times too narrow.", "By the formula's charges, its Ir has four 5d electrons, and in an octahedron spin–orbit coupling usually leaves such an ion with no moment (J = 0). So the real crystal may well have no moments on Ir, and no order of them. In our tests K₂OsBr₆ and Ba₂YIrO₆ kept their moments even with the coupling, though both are really non-magnetic (Warzanowski et al., doi:10.1103/PhysRevB.108.125120, 2023; and Hammerath et al., arXiv:1707.06027, 2017)."]}, "run_times": {"this_property": ["r²SCAN single point with electric field gradients (18 atoms, 150 k-points, spin-polarised): 2.0 min on 4 vCPUs (Intel Xeon).", "r²SCAN single point (18 atoms, 150 k-points, spin-polarised): 19 s on 16 vCPUs (AMD EPYC).", "Together these used 13 vCPU-minutes."]}}